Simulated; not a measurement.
{"material": "amorphous Hf₀.₆Ga₀.₄O₁.₁N₀.₄₇ on InAs", "family": "amorphous insulators on silicon, germanium and other cubic channels", "design": {"channel": "InAs", "host": "Hf", "guest": "Ga", "share": 0.4, "nitrogen": 0.3}, "what": "one cell of amorphous Hf₀.₆Ga₀.₄O₁.₁N₀.₄₇", "formula": "Ga17Hf26N21O46", "method": "Quenched from the melt with the learned potential PET-MAD, which also gave the vibrations, and relaxed with its cell in r²SCAN (our DFT code). The gap with vibrations is from one snapshot, so its difference from the gap at rest is noisy. A gap is at Γ. It passes over one filled level for every 20 anions, and up to as many empty ones that are spread over fewer than ten atoms. The optical permittivity is from r²SCAN in VASP.", "check_against_measurements": {"summary": "This method failed its check, against internal photoemission from one group on 12 channels and photoemission from seven groups on silicon. Between channels, a change in the insulator's conduction edge over the channel's valence edge was 0.68 eV off (root mean square), where 0.5 was allowed and predicting no change gives 0.70. A change of insulator was 0.69 eV off for electrons, against 0.64, and 0.87 for holes, against 0.92. Without silica, both were about twice as far off as predicting no change. Against internal photoemission, the conduction edges of insulators other than silica lay 0.5 eV too low on silicon, on average, and 0.5 eV too high on germanium. Barriers for holes were 0.7 eV too high on average, and Al₂O₃'s and HfO₂'s on silicon 0.9 to 2.3 eV too high. Nine of the alloy channels weren't compared, SiGe among them. The channel's gap, which the barrier for electrons subtracts, is unchecked, as are the density, the permittivity and the bonds.", "properties": {}}, "caveats": ["By our own rule, a cell is partly crystallised if its cations' strongest Bragg peak is over half a perfect crystal's. Glassy ones have 0.15 to 0.4 of it, and some lie between.", "The hybrid's gaps of these glasses can miss those of real films by about 2 eV either way. Silica's is 9.9 eV against a measured 8.9 (Afanas'ev and Stesmans, 2000)."], "quench_ps": 13.8, "partly_crystallised": false, "density_g_cm3": 7.63, "optical_permittivity_zz": 4.502, "gap_ev": {"r2scan": 3.18, "hse06": 4.025, "dielectric_dependent_pbe0": 4.535, "dielectric_dependent_pbe0_with_vibrations": 4.414}, "cations": {"Ga": {"anions_around": 4.059, "median_bond_angstrom": 1.917}, "Hf": {"anions_around": 6.077, "median_bond_angstrom": 2.126}}, "largest_force_left_ev_angstrom": 0.059, "structure_from_learned_potential": {"lattice_angstrom": [[11.442, 0.0, 0.0], [0.0, 11.442, 0.0], [0.0, 0.0, 11.442]], "sites_fractional": [["Ga", 0.6721, 0.4482, 0.5397], ["O", 0.0685, 0.8578, 0.5899], ["O", 0.3798, 0.6897, 0.5477], ["Ga", 0.345, 0.5307, 0.6045], ["N", 0.211, 0.1681, 0.4364], ["N", 0.1758, 0.9484, 0.8071], ["N", 0.1236, 0.8632, 0.1587], ["Hf", 0.9491, 0.9688, 0.5243], ["O", 0.2975, 0.9056, 0.5705], ["O", 0.204, 0.3193, 0.1594], ["O", 0.5299, 0.6694, 0.9106], ["O", 0.5758, 0.0461, 0.0441], ["O", 0.6935, 0.1697, 0.269], ["N", 0.0911, 0.0869, 0.055], ["Hf", 0.846, 0.1401, 0.3514], ["Ga", 0.0567, 0.2262, 0.137], ["Hf", 0.6884, 0.8311, 0.3621], ["O", 0.7349, 0.2327, 0.9306], ["Ga", 0.3075, 0.8727, 0.8759], ["Hf", 0.1137, 0.5655, 0.3437], ["O", 0.2995, 0.735, 0.964], ["Ga", 0.2083, 0.0139, 0.6531], ["Hf", 0.1216, 0.114, 0.8699], ["O", 0.1216, 0.7351, 0.3992], ["Hf", 0.6252, 0.3041, 0.7995], ["O", 0.5257, 0.2603, 0.1134], ["O", 0.9534, 0.6822, 0.7037], ["N", 0.8502, 0.9177, 0.6715], ["O", 0.9783, 0.4665, 0.7766], ["Hf", 0.1472, 0.7116, 0.0502], ["Hf", 0.9954, 0.8289, 0.2994], ["O", 0.6342, 0.8076, 0.6281], ["N", 0.9521, 0.9926, 0.3411], ["O", 0.5067, 0.5079, 0.5081], ["Ga", 0.6924, 0.9262, 0.069], ["Ga", 0.9182, 0.3473, 0.8759], ["N", 0.3392, 0.0874, 0.1943], ["Hf", 0.1985, 0.7479, 0.5622], ["O", 0.5907, 0.3329, 0.6206], ["N", 0.2443, 0.1617, 0.7162], ["N", 0.8161, 0.0464, 0.0501], ["Hf", 0.4017, 0.5661, 0.9123], ["Ga", 0.8392, 0.5367, 0.7305], ["N", 0.9397, 0.535, 0.3171], ["N", 0.0056, 0.7778, 0.9552], ["Ga", 0.9643, 0.2074, 0.6351], ["Hf", 0.6001, 0.3466, 0.2651], ["Hf", 0.1771, 0.4029, 0.0014], ["Hf", 0.3441, 0.2875, 0.7934], ["O", 0.1679, 0.7308, 0.7401], ["Ga", 0.5125, 0.0357, 0.7812], ["N", 0.9603, 0.2028, 0.8036], ["O", 0.0595, 0.0703, 0.6139], ["Hf", 0.1291, 0.5564, 0.7593], ["Hf", 0.6324, 0.7826, 0.8325], ["Ga", 0.8282, 0.6031, 0.4112], ["O", 0.6963, 0.376, 0.4015], ["Hf", 0.4691, 0.8555, 0.5775], ["O", 0.335, 0.481, 0.0603], ["N", 0.7877, 0.5545, 0.5696], ["O", 0.7182, 0.167, 0.7231], ["O", 0.06, 0.3119, 0.5536], ["O", 0.9668, 0.9894, 0.8759], ["N", 0.4848, 0.1793, 0.8456], ["O", 0.3206, 0.5865, 0.3289], ["O", 0.8597, 0.5673, 0.0609], ["N", 0.435, 0.298, 0.3494], ["O", 0.7701, 0.4113, 0.811], ["N", 0.7355, 0.8087, 0.9687], ["N", 0.8544, 0.1376, 0.5308], ["O", 0.4473, 0.8787, 0.7826], ["O", 0.5134, 0.8099, 0.412], ["Hf", 0.7102, 0.0276, 0.615], ["N", 0.9981, 0.3536, 0.0293], ["Hf", 0.4194, 0.1339, 0.0385], ["Hf", 0.3304, 0.4322, 0.2412], ["Hf", 0.4871, 0.6273, 0.3815], ["O", 0.1885, 0.4099, 0.3617], ["O", 0.3279, 0.9852, 0.991], ["O", 0.4815, 0.4133, 0.8489], ["Hf", 0.0218, 0.8402, 0.7777], ["O", 0.5075, 0.4983, 0.2503], ["O", 0.3256, 0.576, 0.7587], ["O", 0.1387, 0.5676, 0.9375], ["O", 0.2643, 0.2311, 0.9509], ["O", 0.7416, 0.6646, 0.7731], ["O", 0.7416, 0.3567, 0.1494], ["O", 0.2005, 0.3962, 0.8226], ["Ga", 0.2172, 0.255, 0.5769], ["Hf", 0.9733, 0.9422, 0.0523], ["O", 0.5253, 0.023, 0.613], ["N", 0.9694, 0.2574, 0.2765], ["Hf", 0.8083, 0.7461, 0.6171], ["N", 0.3405, 0.3635, 0.6136], ["Ga", 0.0921, 0.2747, 0.3876], ["O", 0.6523, 0.8785, 0.211], ["Ga", 0.4615, 0.3374, 0.5085], ["Ga", 0.8579, 0.7175, 0.0217], ["Hf", 0.894, 0.4393, 0.1635], ["Ga", 0.2207, 0.9955, 0.1311], ["N", 0.8589, 0.775, 0.4388], ["O", 0.668, 0.6465, 0.3627], ["O", 0.6635, 0.9742, 0.8085], ["O", 0.1348, 0.5822, 0.1726], ["Ga", 0.3293, 0.1673, 0.3299], ["O", 0.7139, 0.9823, 0.4457], ["O", 0.1781, 0.5676, 0.5731], ["Hf", 0.8141, 0.0844, 0.86], ["Hf", 0.6916, 0.1769, 0.0918], ["O", 0.8907, 0.8118, 0.1638]]}, "structure_after_r2scan": {"lattice_angstrom": [[11.303, 0.06, -0.121], [0.06, 11.581, 0.07], [-0.121, 0.07, 11.4]], "sites_fractional": [["Ga", 0.6735, 0.4486, 0.537], ["O", 0.0654, 0.8571, 0.5886], ["O", 0.3824, 0.692, 0.5544], ["Ga", 0.3432, 0.5318, 0.6048], ["N", 0.2137, 0.1695, 0.4374], ["N", 0.177, 0.9485, 0.8051], ["N", 0.1262, 0.861, 0.1605], ["Hf", 0.9422, 0.9649, 0.5223], ["O", 0.2959, 0.9076, 0.5701], ["O", 0.2059, 0.32, 0.1597], ["O", 0.533, 0.6659, 0.9077], ["O", 0.5746, 0.0493, 0.041], ["O", 0.6929, 0.1734, 0.268], ["N", 0.0921, 0.0853, 0.0568], ["Hf", 0.8488, 0.1409, 0.3471], ["Ga", 0.0587, 0.2249, 0.1345], ["Hf", 0.6873, 0.8305, 0.3592], ["O", 0.7369, 0.2306, 0.9288], ["Ga", 0.3086, 0.8706, 0.8789], ["Hf", 0.1151, 0.5651, 0.3563], ["O", 0.3012, 0.7339, 0.9683], ["Ga", 0.2091, 0.0172, 0.6515], ["Hf", 0.1238, 0.1113, 0.8713], ["O", 0.125, 0.736, 0.3995], ["Hf", 0.6245, 0.3008, 0.7949], ["O", 0.5225, 0.2601, 0.1111], ["O", 0.96, 0.6807, 0.7069], ["N", 0.8503, 0.9142, 0.6751], ["O", 0.9767, 0.4659, 0.7767], ["Hf", 0.1515, 0.707, 0.0547], ["Hf", 0.9982, 0.8285, 0.3001], ["O", 0.6334, 0.805, 0.6334], ["N", 0.9507, 0.9902, 0.3388], ["O", 0.5064, 0.5089, 0.5079], ["Ga", 0.6916, 0.9293, 0.0672], ["Ga", 0.919, 0.344, 0.8734], ["N", 0.3412, 0.0867, 0.1974], ["Hf", 0.1991, 0.7521, 0.5648], ["O", 0.5939, 0.3319, 0.6157], ["N", 0.243, 0.163, 0.7163], ["N", 0.8162, 0.0466, 0.0529], ["Hf", 0.4063, 0.5615, 0.9116], ["Ga", 0.8339, 0.5343, 0.7335], ["N", 0.941, 0.5348, 0.318], ["N", 0.0083, 0.7773, 0.9571], ["Ga", 0.9632, 0.2036, 0.6321], ["Hf", 0.5984, 0.3509, 0.2613], ["Hf", 0.1762, 0.4028, 0.9988], ["Hf", 0.3416, 0.2894, 0.7929], ["O", 0.1713, 0.7332, 0.7418], ["Ga", 0.5096, 0.035, 0.781], ["N", 0.9622, 0.2011, 0.8023], ["O", 0.0568, 0.0668, 0.6102], ["Hf", 0.124, 0.562, 0.76], ["Hf", 0.6321, 0.7822, 0.8323], ["Ga", 0.8292, 0.604, 0.4115], ["O", 0.6987, 0.383, 0.3965], ["Hf", 0.4688, 0.8544, 0.5753], ["O", 0.3354, 0.4808, 0.0585], ["N", 0.786, 0.5566, 0.5707], ["O", 0.7197, 0.1657, 0.7208], ["O", 0.0559, 0.3096, 0.5504], ["O", 0.9686, 0.9891, 0.878], ["N", 0.485, 0.1792, 0.8412], ["O", 0.3195, 0.5853, 0.3384], ["O", 0.8618, 0.568, 0.0613], ["N", 0.4343, 0.3028, 0.3468], ["O", 0.7672, 0.4088, 0.8106], ["N", 0.7378, 0.8138, 0.9681], ["N", 0.8505, 0.1344, 0.5269], ["O", 0.4494, 0.8783, 0.787], ["O", 0.5127, 0.8088, 0.4115], ["Hf", 0.7073, 0.0268, 0.6158], ["N", 0.9972, 0.3524, 0.0282], ["Hf", 0.415, 0.1346, 0.0409], ["Hf", 0.3249, 0.4387, 0.2407], ["Hf", 0.487, 0.628, 0.381], ["O", 0.1878, 0.4087, 0.3638], ["O", 0.3259, 0.9853, 0.9923], ["O", 0.4827, 0.4107, 0.8476], ["Hf", 0.0228, 0.8418, 0.7795], ["O", 0.5049, 0.5022, 0.2489], ["O", 0.3237, 0.5743, 0.7596], ["O", 0.1364, 0.5684, 0.9387], ["O", 0.2622, 0.2312, 0.9505], ["O", 0.7466, 0.665, 0.7786], ["O", 0.7395, 0.3591, 0.1447], ["O", 0.1979, 0.3993, 0.8215], ["Ga", 0.2169, 0.2573, 0.5763], ["Hf", 0.974, 0.9404, 0.0536], ["O", 0.5218, 0.0214, 0.6113], ["N", 0.9688, 0.2583, 0.2721], ["Hf", 0.8106, 0.744, 0.6201], ["N", 0.3394, 0.3664, 0.6128], ["Ga", 0.0916, 0.2757, 0.3863], ["O", 0.6479, 0.8808, 0.208], ["Ga", 0.4593, 0.3404, 0.5066], ["Ga", 0.8593, 0.7174, 0.0214], ["Hf", 0.8937, 0.4385, 0.164], ["Ga", 0.2238, 0.9921, 0.1351], ["N", 0.8605, 0.7739, 0.4411], ["O", 0.6685, 0.6485, 0.3594], ["O", 0.6644, 0.9754, 0.8074], ["O", 0.1445, 0.5789, 0.1812], ["Ga", 0.3306, 0.172, 0.3288], ["O", 0.7149, 0.9746, 0.449], ["O", 0.1749, 0.5717, 0.5692], ["Hf", 0.814, 0.0833, 0.8611], ["Hf", 0.6896, 0.1793, 0.0899], ["O", 0.8916, 0.8084, 0.1644]]}, "run_times": ["r²SCAN and HSE06 on the channel's crystal in our DFT code (8 atoms): 52 s on 16 vCPUs (AMD EPYC).", "melt, quench and vibrations of the glass with PET-MAD, 6 runs (110 atoms): 937 to 1,235 s each on 4 vCPUs (Intel Xeon).", "r²SCAN relaxation of the glass in our DFT code, 6 runs (110 atoms): 159 to 661 s each on 16 vCPUs (AMD EPYC, Intel Xeon).", "levels of the glass in our DFT code, once with HSE06 and twice with dielectric-dependent PBE0, 6 runs (110 atoms): 504 to 989 s each on 16 vCPUs (AMD EPYC, Intel Xeon).", "melt and quench of the insulator on the channel with PET-MAD, 10 runs (265 atoms): 1,214 to 2,891 s each on 16 vCPUs (AMD EPYC).", "r²SCAN relaxation of the stack in our DFT code, 10 runs (265 atoms): 368 to 1,745 s each on 16 vCPUs (AMD EPYC, Intel Xeon)."]}